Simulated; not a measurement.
{"formula": "Ba2Pd5B4", "space_group": "C2/m", "property": "relaxed structure and formation energy", "method": {"name": "r²SCAN", "program": "dft", "known_error": "On alloys and other crystals with few anions or none in our tests, it missed measured formation enthalpies by 0.05 eV per atom and volumes by 1.5% on average. Its competing phases and elements may have used any of our builds. Put on one zero, their energies agreed within 0.13 meV per atom in nine of ten, but about one magnetic run in fifty ended in another state."}, "notes": ["A learned potential took the relaxation's first steps, and DFT finished it. No distortion of lower symmetry was looked for, except any that an order of spins or orbitals brings, so the crystal may be unstable against one.", "The hull is built from a list of measured and predicted phases of these elements, in the same method. Most of those were relaxed by a learned potential and then loosely by DFT, which in a few left the potential's cell as it was.", "In our tests the cohesive energies of 22 transition metals missed by 0.4 eV per atom on average, and a compound carries its elements' errors in proportion.", "The states at the Fermi level are averaged over about 0.1 eV.", "A label such as Pd1 counts that element's sites, in the structure's order.", "Our list of phases has no other structure of this formula, so none was compared."], "values": {"formation_energy_eV_per_atom": -0.444, "energy_above_hull_meV_per_atom": 90, "cohesive_energy_eV_per_atom": 4.93, "band_gap_eV": 0.0, "states_at_fermi_level_per_eV_per_atom": 0.3, "unenhanced_sommerfeld_coefficient_mJ_per_K2_per_mol_of_atoms": 0.71, "density_g_per_cm3": 7.83, "volume_Å3_per_atom": 16.39, "magnetic_order": "none", "dimensions_of_bonding": 3, "is_polar": false, "nearest_neighbours_Å": {"B–B": 1.65, "Pd–B": 2.18, "Ba–B": 3.19}, "neighbours": {"Ba": "6 B at 3.19 to 3.76 Å, 11 Pd at 3.26 to 3.56 Å and 3 Ba (2 at 3.69 and 1 at 3.80 Å) [1 more B at 3.88 Å]", "Pd1": "2 B at 2.24 Å (180° apart), 4 Pd at 2.80 Å and 6 Ba (4 at 3.39 and 2 at 3.56 Å)", "Pd2": "4 B at 2.18 to 2.44 Å, 5 Pd at 2.75 to 3.18 Å and 4 Ba at 3.26 to 3.55 Å", "B1": "1 B at 1.65 Å, 5 Pd (2 at 2.18, 1 at 2.24 and 2 at 2.44 Å) and 2 Ba at 3.19 Å", "B2": "2 B at 1.65 and 1.68 Å (141° apart), 4 Pd (2 at 2.22 and 2 at 2.38 Å) and 3 Ba (2 at 3.33 and 1 at 3.40 Å)"}, "lowest_mixture_of_other_formulas": [{"formula": "BaPd4B", "space_group": "Pnma", "share_of_atoms": 0.545, "formation_energy_eV_per_atom": -0.524, "structure_is_from": "the Materials Project"}, {"formula": "BaB6", "space_group": "Pm-3m", "share_of_atoms": 0.318, "formation_energy_eV_per_atom": -0.503, "structure_is_from": "the Materials Project"}, {"formula": "BaPd2", "space_group": "Fd-3m", "share_of_atoms": 0.136, "formation_energy_eV_per_atom": -0.648, "structure_is_from": "the Materials Project"}], "energy_above_that_mixture_meV_per_atom": 90}, "structure": {"cell": {"a": 10.347, "b": 5.626, "c": 7.579, "beta": 125.17}, "sites": [["Ba", "4i", 0.2788, 0, 0.868], ["Pd", "2a", 0, 0, 0], ["Pd", "8j", 0.0787, 0.2447, 0.3712], ["B", "4i", 0.2242, 0, 0.3334], ["B", "4i", 0.4051, 0, 0.3929]], "relaxed_in": "r²SCAN", "before_relaxation": {"source": "a calculated one from the Alexandria database", "space_group": "C2/m", "cell": {"a": 10.429, "b": 5.663, "c": 7.662, "beta": 125.41}, "sites": [["Ba", "4i", 0.2784, 0, 0.8674], ["Pd", "2a", 0, 0, 0], ["Pd", "8j", 0.0788, 0.2455, 0.3718], ["B", "4i", 0.2243, 0, 0.3338], ["B", "4i", 0.405, 0, 0.3928]]}}, "notes_on_the_results": {"notes": ["The formation energy is relative to bcc Ba, fcc Pd (ferromagnetic in r²SCAN, unlike the real metal; the moments lower that metal by about 10 meV per Pd atom) and α-rhombohedral B.", "No lower state came from starting with parallel spins."]}, "run_times": {"relaxation_and_ground_state": ["The learned potential PET-MAD, first guess at the structure, which DFT may not use (11 atoms): 26 s on 4 vCPUs (AMD EPYC).", "r²SCAN single point, 2 runs (11 atoms): 15 s (192 k-points, light settings) and 16 s (48 k-points, spin-polarised) on 4 vCPUs (Intel Xeon).", "r²SCAN single point, 3 runs (11 atoms): from 4 s to 9 s (both of those: 192 k-points, spin-polarised, light settings) on 16 vCPUs, summing to 21 s.", "r²SCAN relaxation (11 atoms, 240 k-points, 7 steps): 13 s on 16 vCPUs (Intel Xeon).", "r²SCAN single point with band energies (11 atoms, 288 k-points, bands at 339 k-points): 14 s on 16 vCPUs (AMD EPYC).", "Together these used 17 vCPU-minutes."]}}